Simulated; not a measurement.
{"formula": "Ca2NiPdSn4", "space_group": "Amm2", "property": "plasma frequency and Fermi velocity", "method": {"name": "r²SCAN", "program": "The DFT code and BoltzTraP2 26.3.1", "known_error": "In our tests on 28 metals, its plasma frequencies missed the measured ones by 13% in the median and were mostly too high, most of all in the magnets Fe and FeSn, at 1.7 and 2.6 times the measured."}, "notes": ["BoltzTraP2 interpolated the bands from 1304 irreducible k-points. The sums over the Fermi surface are at 300 K, without spin–orbit coupling. The plasma frequency is Drude's, unscreened. All electrons are taken to have one mean free path λ, which isn't calculated. Correlations that make electrons heavier are left out."], "structure": {"cell": {"a": 7.406, "b": 4.318, "c": 11.248}, "sites": [["Ca", "2a", 0, 0, 0], ["Ca", "2b", 0.5, 0, 0.1271], ["Ni", "2a", 0, 0, 0.2693], ["Pd", "2b", 0.5, 0, 0.8551], ["Sn", "4c", 0.1976, 0, 0.7075], ["Sn", "4c", 0.2882, 0, 0.4143]], "relaxed_in": "r²SCAN", "starting_structure": "a calculated one from the Open Quantum Materials Database"}, "values": {"plasma_frequency_eV": 4.55, "rms_fermi_velocity_1e5_m_per_s": 7.33, "resistivity_times_mean_free_path_1e-16_ohm_m2": 18.1, "lowest_plasma_frequency_eV": 4.46, "highest_plasma_frequency_eV": 4.69, "resistivity_times_mean_free_path_along_best_axis_1e-16_ohm_m2": 15.4, "resistivity_times_mean_free_path_along_worst_axis_1e-16_ohm_m2": 20.2}, "ground_state": {"method": "r²SCAN", "program": "dft", "energy_above_hull_meV_per_atom": 10, "magnetic_order": "none"}, "notes_on_the_results": {"notes": ["The plasma frequency is 4.69 eV along a, 4.49 along c and 4.46 along b, with a root mean square of 4.55. On their own k-mesh, these sums have 0.33 states per eV and atom at the Fermi level.", "The resistivity times λ is 15.4 × 10⁻¹⁶ Ω m² along a, 19.5 along c and 20.2 along b, with a harmonic mean of 18.1."]}, "run_times": {"this_property": ["r²SCAN single point with band energies (8 atoms, 240 k-points, bands at 90 k-points): 35 s on 4 vCPUs (AMD EPYC).", "r²SCAN single point with band energies, 6 runs (8 atoms, 240 k-points): from 21 s (bands at 505 k-points) to 36 s (bands at 1,304 k-points) on 16 vCPUs (AMD EPYC), summing to 2.6 min.", "BoltzTraP2, band interpolation and Boltzmann transport, 4 runs (8 atoms, 5 bands): from 10 s (90 irreducible k-points) to 16 s (1,304 irreducible k-points) on 4 vCPUs (AMD EPYC), summing to 48 s.", "Together these used 48 vCPU-minutes."]}}